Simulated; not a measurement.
{"formula": "Ge3N4", "space_group": "I-43d", "property": "orbital make-up of the electronic states", "method": {"name": "r²SCAN, with Löwdin's projections of the states", "program": "our DFT code", "known_error": "In our tests on 61 crystals, our DFT code and VASP agreed within 0.05 eV on a centre and 1 point on a share nine times in ten, but another choice of orbitals often changes a share by 10 to 60% of itself, and typically moves a centre by 0.1 eV, or by 0.3 for an early metal's d and 0.7 for a metal's p."}, "notes": ["Our DFT code projects the states on free atoms' orbitals, made orthogonal by Löwdin's method, and our own script averages over energy, so counts and shares are approximate.", "A shell's centre is the mean energy of the middle 80% of its filled states, over all its element's atoms, and its marks are the means around their 10% and 90% points. Its count includes its share of the bonds, so a formally empty shell has one too.", "What a shell has below the lowest energy that is counted, as in the 2s bands of N, O and F, is left out, so its count can be short.", "Energies are from the valence-band top, and states are counted down to −12 eV, or −17 for Ge 4s. A shell may have gaps between its marks, so its centre is a mean and needn't be a level. Weight in a distant band can pull a mark far out, and the centre too.", "The shares of the highest filled and the lowest empty state are means over any states that are degenerate with them. Those within 0.3 eV can differ, since a flatter band nearby can outweigh that state.", "The remaining notes are on the crystal's structure and ground state.", "A real form can lie above another if it is made at high pressure or temperature. DFT can also misrank two forms, as r²SCAN puts rutile above anatase, and hcp Co above bcc.", "The gap in r²SCAN is typically 20 to 30% too narrow, by our tests."], "caution": "Some of these results are doubtful; see the notes after them.", "structure": {"cell": {"a": 6.806}, "sites": [["Ge", "12a", 0.375, 0, 0.25], ["N", "16c", 0.2227, 0.2227, 0.2227]], "relaxed_in": "r²SCAN", "starting_structure": "a calculated one from the Alexandria database"}, "values": {"filled_shells": {"Ge 4s": {"electrons_per_atom": 0.8, "centre_eV": -10.14, "lower_mark_eV": -16.4, "upper_mark_eV": -5.9}, "Ge 4p": {"electrons_per_atom": 1.2, "centre_eV": -4.87, "lower_mark_eV": -7.7, "upper_mark_eV": -2.6}, "N 2p": {"electrons_per_atom": 4.4, "centre_eV": -3.57, "lower_mark_eV": -8.0, "upper_mark_eV": -0.5}}, "shares_within_0.3_eV_of_the_valence_band_top_percent": {"N 2p": 96, "Ge 4p": 2, "the rest": 2}, "shares_within_0.3_eV_of_the_conduction_band_bottom_percent": {"Ge 4s": 52, "N 2p": 5, "Ge 4p": 1, "the rest": 42}, "shares_of_the_highest_filled_state_percent": {"N 2p": 97, "Ge 4p": 1, "the rest": 2}, "shares_of_the_lowest_empty_state_percent": {"Ge 4s": 55, "the rest": 45}}, "ground_state": {"method": "r²SCAN", "program": "our DFT code", "energy_above_hull_meV_per_atom": 58, "magnetic_order": "none"}, "notes_on_the_results": {"notes": ["The rest of the states lies in shells that aren't named, such as most elements' outer s, or in no orbital, as between the atoms. At the conduction-band bottom it is so large that the named shells are a poor description.", "The remaining notes are on the crystal's structure and ground state.", "The crystal lies 58 meV per atom above another structure of this formula, one from the Materials Project in space group P31c."]}, "run_times": {"this_property": ["Our DFT code, r²SCAN single point with density of states (14 atoms, 5×5×5 k-mesh, 12×12×12 k-mesh for the density of states): 13 s on 16 vCPUs (AMD EPYC)."]}}